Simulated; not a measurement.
{"formula": "PdCu5Si2", "space_group": "Immm", "property": "plasma frequency and Fermi velocity", "method": {"name": "r²SCAN", "program": "The DFT code and BoltzTraP2 26.3.1", "known_error": "In our tests on 28 metals, its plasma frequencies missed the measured ones by 13% in the median and were mostly too high, most of all in the magnets Fe and FeSn, at 1.7 and 2.6 times the measured."}, "notes": ["BoltzTraP2 interpolated the bands from 901 irreducible k-points. The sums over the Fermi surface are at 300 K, without spin–orbit coupling. The plasma frequency is Drude's, unscreened. All electrons are taken to have one mean free path λ, which isn't calculated. Correlations that make electrons heavier are left out."], "values": {"plasma_frequency_eV": 6.15, "rms_fermi_velocity_1e5_m_per_s": 7.72, "resistivity_times_mean_free_path_1e-16_ohm_m2": 10.9, "lowest_plasma_frequency_eV": 5.57, "highest_plasma_frequency_eV": 6.48, "resistivity_times_mean_free_path_along_best_axis_1e-16_ohm_m2": 10.5, "resistivity_times_mean_free_path_along_worst_axis_1e-16_ohm_m2": 11.5}, "structure": {"cell": {"a": 2.707, "b": 7.883, "c": 9.189}, "sites": [["Pd", "2a", 0, 0, 0], ["Cu", "2d", 0.5, 0, 0.5], ["Cu", "8l", 0, 0.221, 0.3647], ["Si", "4j", 0.5, 0, 0.2367]], "relaxed_in": "r²SCAN", "starting_structure": "a calculated one from the Alexandria database"}, "ground_state": {"method": "r²SCAN", "program": "dft", "energy_above_hull_meV_per_atom": 79, "magnetic_order": "none"}, "notes_on_the_results": {"notes": ["The plasma frequency is 6.48 eV along c, 6.35 along b and 5.57 along a, with a root mean square of 6.15. On their own k-mesh, these sums have 0.30 states per eV and atom at the Fermi level.", "The resistivity times λ is 10.5 × 10⁻¹⁶ Ω m² along b, 10.7 along c and 11.5 along a, with a harmonic mean of 10.9."]}, "run_times": {"this_property": ["r²SCAN single point with band energies (8 atoms, 576 k-points, bands at 135 k-points): 18 s on 4 vCPUs (AMD EPYC).", "r²SCAN single point with band energies, 4 runs (8 atoms, 576 k-points): from 10 s (bands at 350 k-points) to 12 s (bands at 901 k-points) on 16 vCPUs (AMD EPYC), summing to 44 s.", "BoltzTraP2, band interpolation and Boltzmann transport, 3 runs (8 atoms, 4 bands): from 12 s (350 irreducible k-points) to 14 s (901 irreducible k-points) on 4 vCPUs (AMD EPYC), summing to 40 s.", "Together these used 16 vCPU-minutes."]}}